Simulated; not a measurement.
{"formula": "CaCoIn5", "space_group": "P4/mmm", "property": "electric field gradients and quadrupole couplings", "method": {"name": "r²SCAN", "program": "dft", "known_error": "In our tests on 74 crystals, none a known magnet or with a U, 83 quadrupole couplings lay typically 10% from the measured ones, but small ones can be far off, and in four salts with nearly degenerate d orbitals Fe's Mössbauer splittings were mostly 1.6 to 3 times too large."}, "notes": ["The gradients are for atoms at rest. Vzz is the tensor's principal value of largest size. A coupling is the size of eQVzz/h, for the isotope's tabulated quadrupole moment Q (Stone, IAEA, INDC(NDS)-0833, 2021). A site's number counts its element's sites in the structure's order.", "Spin–orbit coupling is left out, which can move the gradients at and beside In. In our tests it moved some heavy elements' by next to nothing, and Bi's in Bi₂Se₃ by over half.", "The gradients are those of the magnetic state, whose order, uneven filling of the orbitals or slight distortion can give a site a gradient or an asymmetry that the structure's symmetry forbids. Where it makes a site's atoms differ, the largest is given. An NQR line leaves out the hyperfine field of that order, which would split it.", "The remaining notes are on the crystal's structure and ground state.", "r²SCAN puts the magnetic metals Cr, Fe and Co too low in energy beside many of their compounds, so one that has been made can seem unstable, most of all where that element is among its competing phases."], "caution": "Some of these results are doubtful; see the notes after them.", "structure": {"cell": {"a": 4.585, "c": 7.514}, "sites": [["Ca", "1a", 0, 0, 0], ["Co", "1b", 0, 0, 0.5], ["In", "1c", 0.5, 0.5, 0], ["In", "4i", 0, 0.5, 0.3067]], "relaxed_in": "r²SCAN", "starting_structure": "a calculated one from the Alexandria database"}, "values": {"sites": {"Ca": {"Vzz_1e21_V_per_m2": 0.47, "asymmetry": 0.0, "isotope": "43Ca", "quadrupole_coupling_size_MHz": 0.462, "highest_NQR_line_MHz": 0.099}, "Co": {"Vzz_1e21_V_per_m2": 0.81, "asymmetry": 0.0, "isotope": "59Co", "quadrupole_coupling_size_MHz": 8.21, "highest_NQR_line_MHz": 1.76}, "In1": {"Vzz_1e21_V_per_m2": 6.35, "asymmetry": 0.0, "Vzz_axis": "along c", "isotope": "115In", "quadrupole_coupling_size_MHz": 118, "highest_NQR_line_MHz": 19.7}, "In2": {"Vzz_1e21_V_per_m2": 16.3, "asymmetry": 0.59, "Vzz_axis": "at right angles to c", "isotope": "115In", "quadrupole_coupling_size_MHz": 304, "highest_NQR_line_MHz": 49.2}}}, "ground_state": {"method": "r²SCAN", "program": "dft", "energy_above_hull_meV_per_atom": 31, "magnetic_order": "antiferromagnetic"}, "notes_on_the_results": {"notes": ["By Löwdin's projections, In1's p orbital along the axis of Vzz holds 0.63 electrons, and the two across it 0.74 each on average; In2's p orbital along the axis of Vzz holds 0.54 electrons, and the two across it 0.76 each on average. These counts move charge from anions to cations, so they compare only between sites with like neighbours, and to about 0.03 electron. In our tests such counts followed large changes of a gradient, but not always those of about 10%.", "At Ca and Co, a coarser mesh of k-points may change the gradient by up to a quarter, or by 0.04 × 10²¹ V/m² where it is small.", "The remaining notes are on the crystal's structure and ground state.", "Only some starts reach its moments, and DFT often gives such a metal moments that the real one lacks, so this one's may not be real."]}, "run_times": {"this_property": ["r²SCAN single point with electric field gradients, 2 runs (14 atoms, spin-polarised): 21 s (288 k-points) and 36 s (588 k-points) on 16 vCPUs (AMD EPYC).", "r²SCAN single point (14 atoms, 288 k-points, spin-polarised): 28 s on 16 vCPUs (AMD EPYC).", "Together these used 23 vCPU-minutes."]}}